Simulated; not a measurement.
{"formula": "Sr7Hf(BO3)6", "space_group": "R-3", "property": "point defect", "of": {"defect": "Gd on Sr's site", "site": ["Sr", "3a", 0, 0, 0]}, "method": {"name": "HSE06 supercell at one k-point, with the atoms held where r²SCAN left them after a search in PBEsol, and corrected for its size, with the 4f electrons of Gd held in the core, as many as Gd³⁺ has", "program": "VASP 6.6.1, with our DFT code for the band gap and the permittivities, and pydefect 0.10.1 for the correction", "known_error": "This sort of defect wasn't checked systematically, but donors' levels deeper than 0.1 eV were 0.3 eV from measured ones on average, and anion vacancies' 0.5 eV; any level at which the 4f shell of Gd gains or loses an electron is missing, and so is any charge that needs one."}, "notes": ["Charges from +1 to −1 were calculated, in a supercell of 64 atoms whose images lie 9.6 Å apart. There, at one mean-value k-point, away from Γ, VASP relaxed twelve defect structures with PBEsol, and then, with r²SCAN, the best at each charge that the defect held. A relaxation stops, often at its first step in the second functional, once it is predicted to gain under 4 meV more in the first or 8 meV in the second, and that gain is counted. One that runs out of steps may have up to 50 meV left. The size correction (after Kumagai and Oba) uses a static permittivity of 10.5 to 11.1 by axis. Of two sites it is on the one that is lowest at a charge of +1, by 0.38 eV in PBEsol. Its other charges were started only there, and on another site its levels may differ.", "VASP then ran HSE06 on three of the defect's structures and on the perfect cell, with the atoms held. Those are the states that were stable in r²SCAN or might become so, and the hybrid hasn't tested any other charge. The valence-band top is the perfect cell's highest level, moved by r²SCAN's step from its k-point to the true top, and the gap of 6.1 eV is HSE06's by our DFT code. These values leave out spin–orbit coupling, which hardly changes the ground state's gap.", "The 4f electrons of Gd are held in the core, so any band edge, level or trapping that they would bring is left out.", "This Gd has its usual valence at a charge of +1, so at −1 the last electrons may be trapped on the host's atoms beside it. Only the nearest neighbours are listed, so longer bonds may be left out.", "The remaining notes are on the crystal's structure and ground state.", "The gap in r²SCAN is typically 20 to 30% too narrow, by our tests."], "caution": "Some of these results are doubtful; see the notes after them.", "values": {"host_band_gap_eV": 6.12, "stable_charges": null, "transition_levels": [{"charges": "+1/-1", "above_valence_band_eV": null, "below_conduction_band_eV": null}]}, "structure": {"cell": {"a": 12.497, "c": 9.413}, "sites": [["Sr", "3a", 0, 0, 0], ["Sr", "18f", 0.0406, 0.4628, 0.316], ["Hf", "3b", 0, 0, 0.5], ["B", "18f", 0.0553, 0.1988, 0.2429], ["O", "18f", 0.0067, 0.7428, 0.7992], ["O", "18f", 0.0399, 0.1561, 0.3844], ["O", "18f", 0.0475, 0.8669, 0.1581]], "relaxed_in": "r²SCAN", "starting_structure": "a calculated one from the Materials Cloud three-dimensional crystals database, as copied in the data set Massive Atomic Diversity"}, "ground_state": {"method": "r²SCAN", "program": "our DFT code", "energy_above_hull_meV_per_atom": 0, "magnetic_order": "none"}, "notes_on_the_results": {"notes": ["As the Fermi level rises through the gap, the defect's charge seems to go from +1 to −1. (+1/−1) isn't settled: at a charge of 0, the study in r²SCAN, with self-interaction taken out, traps its electron, and the hybrid binds it less than that study does, and by under 0.6 eV if at all, on a structure from that study. Whatever that state's energy, the charges +1 and −1 cross 5.52 eV above the valence-band top and 0.61 eV below the conduction-band bottom, so the donor level is at least that deep. The charge of −1 may not be stable at all, since the state at a charge of 0 may lie lower.", "Counting from the valence-band top, the study from r²SCAN's energies, in the same gap, has (+1/0) at 4.96 eV; (0/−1) unsettled at 6.06 eV. That study's energy at a charge of 0 isn't plain r²SCAN's, whose self-interaction tends to spread a carrier. The trapped electron's energy is taken from its orbital, as calculated in the same structure without that carrier.", "At a charge of +1, it has 6 O at 2.32 Å, where Sr had 6 O at 2.51 Å. At a charge of −1, it has 6 O at 2.24 to 2.48 Å, where Sr had 6 O at 2.51 Å, and lies 0.4 Å off the site, and one O atom has moved 0.7 Å off its site.", "With self-interaction taken out, the study in r²SCAN traps an electron 1.17 eV from the conduction-band bottom, at a charge of 0. Methods can differ by half an eV or more on such a carrier, even on one structure.", "These further numbers aren't settled. A state at a charge of 0 isn't counted, since a carrier is bound less than in r²SCAN with its self-interaction taken out. If it is counted, then by HSE06's own states, at +1, 0 and −1, the metastable (+1/0) lies 0.37 eV below the conduction-band bottom.", "HSE06 often makes so wide a gap too narrow, by a few tenths of an eV or, in the widest, by over 2 eV, so levels may lie further from one edge or both than is given, and one just inside the true gap may be missed."]}, "run_times": {"this_property": ["Our DFT code, HSE06 single point with band energies (32 atoms, 3×3×3 k-mesh, bands at 1 k-point): 1.9 min on 16 vCPUs (AMD EPYC).", "Our DFT code, r²SCAN single point with band energies (32 atoms, 54 k-points, bands at 4 k-points): 10 s on 16 vCPUs (AMD EPYC).", "Our DFT code, r²SCAN DFPT Γ-point phonons, permittivity and Born charges with their ground state (32 atoms, 3×3×3 k-mesh, further k-points of its own for the field's response): 76 s on 16 vCPUs (AMD EPYC).", "pydefect, finite-size charge corrections, 17 runs: 2 to 3 s each on 4 vCPUs, summing to 41 s.", "Its runs, timed or not, include those on the perfect crystal, and the semilocal search for the defect's structures."]}}